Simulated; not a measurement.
{"step": "SiClOCH(CH3)2* → CH3CH(CH3)O* + SiCl*", "face": "C54-TiSi₂(111)", "about": "Part of a network of reactions for the thermal atomic layer deposition of TiSi2 on itself. The slab was cut from the crystal at rev-vdW-DF2's lattice (a = 4.805, b = 8.267, c = 8.541 Å), and is 6.9 Å thick, with its lowest 42% of atoms held and Si outermost. In rev-vdW-DF2 it had the lowest surface energy of 26 endings of 9 low-index faces that aren't polar, each in its smallest cell, at chemical potentials midway between those of the film's equilibria with its two neighbouring solids. In rev-vdW-DF2's tests of this slab with Cl, CO and an adatom, a finer k-mesh than the energies' moved an energy of adsorption by up to 0.01 eV (1.1%), a wider cell (where the site was the same) by 0.006 eV (0.5%), and more held layers by 0.04 eV (3.5%), where the percentages are of those energies' mean size. The film is taken to be this form of the crystal, though it may grow in another, or be amorphous.", "method": "Plane-wave PAW DFT in our DFT code. rev-vdW-DF2 made the structures and vibrations, from starts that learned potentials proposed, and r²SCAN+rVV10, optB88-vdW and RPBE are single points on those structures. optB88-vdW is close kin to rev-vdW-DF2, so their agreement shows little, and RPBE has no dispersion, so it binds large fragments too weakly. A star marks what is adsorbed. Each fragment is alone in its cell on a clean face, where a film that grows is crowded and rough. Energies are electronic, with no zero-point energy unless they say so. The slab is Ti24Si48, with its lowest 30 atoms held, in a cell of 1.36 nm² by 25 Å, with a dipole correction. Its k-mesh is 2×2 shifted for structures and 3×3 for energies, which are extrapolated from a Gaussian smearing of 0.2 eV. Each energy had a search for lower electronic states. rev-vdW-DF2's also tested for a magnet, and the other methods have spin only where it found one. Wavenumbers are with the slab held still, so by the reduced mass the stretch of a bond to one of its atoms is too low, by up to about half where that atom is much the lighter. Reactants and products are each at their lowest found, and apart, from runs that aren't among those timed here. Atoms count as bonded within 1.22 times the sum of their covalent radii plus 0.1 Å, and hollows of different stacking aren't told apart.", "search": "The learned potential PET-MAD began 18 scans and 40 guesses with the bonds half made, and refined the lowest, which it also tried at 24 other places. Another learned potential climbed from 32 copies of the lowest tops. DFT tried 4 of the lowest paths, and a lower one may exist. Moves between sites and conformers are taken to be faster than the step. One calculator jumped between all these structures, which is the likely cause of any warning on its trajectory's energy.", "known_errors": ["Against 15 barriers of small molecules on Ru, Rh, Ir and NiAl, derived from measurements (three are those of functionals that match molecular beams, one of them RPBE), the mean absolute error was 0.41 eV (46% of the mean size) in rev-vdW-DF2, 0.50 (55%) in r²SCAN+rVV10, 0.35 (39%) in optB88-vdW and 0.16 (18%) in RPBE. On average rev-vdW-DF2 put the 7 from the gas 0.56 eV (77%) too low, the 5 splittings on the surface 0.29 eV (31%) too low and the 3 recombinations 0.28 eV (22%) too high. In rev-vdW-DF2, 29 differences between them of over 0.2 eV (0.87 on average) were 58% off, and 86% had the right sign. So rev-vdW-DF2 missed our pass mark (0.2 eV and 25%, with differences under 50% off and 85% right in sign). RPBE met it. Trends between faces are barely tested. No measured case had a halogen, a precursor or a large ligand, or was on Mo or a silicide.", "A random 162 steps were searched again on PET-MAD alone, about three times as hard and from another seed. In rev-vdW-DF2 its top was over 0.1 eV lower (about 14% of a typical barrier) in 24, and that much higher in 11. Only 10 of the lower ones were converged saddles that lead to the products, and those were at most 0.5 eV lower.", "As a test of the program alone, VASP made r²SCAN+rVV10 single points on the same structures for 1099 steps of smaller fragments without spin. Its barriers differed from our DFT code's by a mean 0.004 eV (0.6% of their mean size), and by at most 0.03."], "outcome": "The top is a saddle that was converged on DFT's forces, with a negative curvature along its mode. DFT relaxations from its two sides gave the structures before and after it. Those could stop at 0.05 eV/Å, so either may be a shelf and no true minimum.", "top_above_the_reactants_eV": {"rev-vdW-DF2": 0.63, "r²SCAN+rVV10": 0.77, "optB88-vdW": 0.71, "RPBE": 1.08, "range": "0.45 eV, 56% of their mean size (0.14 eV without RPBE)"}, "reaction_energy_eV": {"rev-vdW-DF2": 0.22, "r²SCAN+rVV10": 0.28, "optB88-vdW": 0.33, "RPBE": 0.51, "range": "0.29 eV, 87% of their mean size (0.11 eV without RPBE)", "signs": "agree"}, "rates": {"about": "By transition-state theory, at kT/h over the highest in free energy of the top and the two sides, with no tunnelling, diffusion or count of equivalent paths. Where two fragments meet, a constant is per site, and is to be multiplied by both coverages. The adsorbate's atoms vibrate harmonically on a rigid slab, with imaginary modes and those under 50 cm⁻¹ raised to that, which understates the entropy of what is loosely bound.", "°C": [200, 300, 400], "forward": {"rev-vdW-DF2_zero_point_change_to_the_top_eV": -0.03, "rev-vdW-DF2_prefactor_over_the_top_at_300_°C_per_s": "4.3e+11", "log10_rate_constant_per_s": {"rev-vdW-DF2": [5.3, 6.4, 7.2], "r²SCAN+rVV10": [3.7, 5.1, 6.1], "optB88-vdW": [4.4, 5.7, 6.6], "RPBE": [0.4, 2.4, 3.8], "range": [4.9, 4.0, 3.4], "range_without_RPBE": [1.6, 1.3, 1.1]}}, "backward": {"rev-vdW-DF2_zero_point_change_to_the_top_eV": -0.01, "rev-vdW-DF2_prefactor_over_the_top_at_300_°C_per_s": "1.2e+12", "log10_rate_constant_per_s": {"rev-vdW-DF2": [7.8, 8.6, 9.1], "r²SCAN+rVV10": [6.9, 7.8, 8.4], "optB88-vdW": [8.1, 8.8, 9.3], "RPBE": [6.1, 7.1, 7.9], "range": [2.0, 1.7, 1.4], "range_without_RPBE": [1.2, 1.0, 0.9]}}}, "in_rev-vdW-DF2": {"apart": {"SiClOCH(CH3)2*": "Si to 2 Si and 1 Ti", "CH3CH(CH3)O*": "O to 1 Si and 1 Ti", "SiCl*": "Si to 3 Si and 2 Ti"}, "along_the_path": {"before": {"eV_against_the_top_on_the_structures_mesh": -0.03, "parting_O11–Si12_Å": 1.85, "bonded": "O to 1 Si; Si to 2 Si and 2 Ti"}, "top": {"eV_against_the_top_on_the_structures_mesh": 0.0, "parting_O11–Si12_Å": 2.13, "bonded": "O to 1 Si; Si to 3 Si and 2 Ti"}, "after": {"eV_against_the_top_on_the_structures_mesh": -0.3, "parting_O11–Si12_Å": 2.99, "bonded": "O to 1 Si and 1 Ti; Si to 3 Si and 2 Ti"}}, "at_the_top": {"bonds_to_the_slab_Å": {"O11–Si(s)": [1.83], "Si12–Si(s)": [2.44, 2.6, 2.84], "Si12–Ti(s)": [2.48, 2.9]}, "own_bonds_Å": {"C1–C5": 1.52, "C5–C7": 1.52, "C5–O11": 1.49, "O11–Si12": 2.13, "Si12–Cl13": 2.1}, "bader_charge_e": -0.83, "bader_charges_e": {"C1": 0.02, "C5": 0.39, "C7": 0.01, "O11": -1.31, "Si12": 0.74, "Cl13": -0.74}, "work_function_eV": {"clean": 4.68, "with_it": 4.35}, "d_band_centre_of_the_bonded_atoms_when_clean_eV": 1.08, "largest_move_of_a_slab_atom_Å": 0.47, "wavenumbers_cm-1": "113i 59 70 85 95 135 168 179 198 220 231 244 289 387 448 502 552 739 871 903 918 1072 1128 1156 1303 1312 1350 1365 1425 1430 1438 1451 2901 2941 2945 3008 3010 3022 3027", "structure_Å": "C1 0.00 0.00 3.04; H2 -0.49 -0.52 3.88; H3 0.70 0.74 3.45; H4 -0.77 0.53 2.46; C5 0.73 -1.01 2.17; H6 0.01 -1.73 1.74; C7 1.82 -1.77 2.90; H8 1.37 -2.31 3.75; H9 2.30 -2.51 2.25; H10 2.59 -1.09 3.30; O11 1.26 -0.26 1.00; Si12 3.10 0.72 0.57; Cl13 3.40 1.51 2.49; Si(s) 1.59 -1.01 -0.65; Ti(s) 2.57 1.36 -1.77; Ti(s) 5.54 0.58 -1.00; Si(s) 4.43 2.93 -0.63; Si(s) 4.16 -1.42 0.07"}}, "run_times": ["a search for a fragment's poses with the learned potential PET-MAD (85 atoms): 487 s on 16 vCPUs (AMD EPYC).", "a search for a step's saddles with the learned potential PET-MAD (85 atoms): 927 s on 16 vCPUs (AMD EPYC).", "rev-vdW-DF2 search for a saddle and its ends in our DFT code, with the learned potential PET-MAD choosing the steps, 2 runs (85 atoms): 245 to 2,446 s each on 16 vCPUs (AMD EPYC, Intel Xeon).", "rev-vdW-DF2 relaxation of a slab in our DFT code (72 atoms): 25 s on 16 vCPUs (AMD EPYC).", "rev-vdW-DF2 single point on a slab in our DFT code, with a search for lower electronic states, 3 runs (72 to 85 atoms): 14 to 272 s each on 16 vCPUs (AMD EPYC).", "r²SCAN+rVV10 single point on a slab in our DFT code, with a search for lower electronic states, 2 runs (72 to 85 atoms): 85 to 212 s each on 16 vCPUs (AMD EPYC).", "optB88-vdW single point on a slab in our DFT code, with a search for lower electronic states, 2 runs (72 to 85 atoms): 27 to 139 s each on 16 vCPUs (AMD EPYC, Intel Xeon).", "RPBE single point on a slab in our DFT code, with a search for lower electronic states, 2 runs (72 to 85 atoms): 19 to 36 s each on 16 vCPUs (AMD EPYC).", "searches for saddles and their ends with a learned potential, and not DFT (85 atoms): 6 s on one shared H100.", "rev-vdW-DF2 force constants of an adsorbate by finite differences in our DFT code, 3 runs (85 atoms): 818 to 1,279 s each on 16 vCPUs (Intel Xeon)."]}